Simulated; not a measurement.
{"formula": "EuMnO3", "space_group": "Pnma", "property": "the elastic constants, and the bulk, shear and Young's moduli", "method": {"name": "small strains, starting from the crystal as relaxed in PBEsol", "program": "our DFT code", "run_in": "PBEsol", "as_run": ["Our DFT code strained the relaxed crystal, in PBEsol."], "in_general": "The cell is strained slightly along each independent direction, its atoms are relaxed, and the elastic constants are read from the stresses, in the ground state's own method and magnetic order. The moduli are Hill's means for a dense polycrystal at 0 K. They say how a perfect crystal gives at first, and nothing of when it yields or breaks. Our DFT code, VASP or ABINIT gives the forces and stresses, and our own scripts fit the constants to them. Outside our DFT code they also relax the atoms, and they correct VASP's stress for its cutoff.", "caveats": ["The ground state's runs didn't search the filling of the open d or f shell, so a state of lower energy, perhaps with a gap, may have been missed."]}, "notes": ["Our DFT code strained the relaxed crystal, in PBEsol."], "caution": "Some of these results are doubtful; see the notes after them.", "values": {"bulk_modulus_in_GPa": 166, "shear_modulus_in_GPa": 76, "Young's_modulus_in_GPa": 197}, "structure": {"cell": {"a": 5.353, "b": 7.562, "c": 5.337}, "sites": [["Eu", "4c", 0.0344, 0.25, 0.4933], ["Mn", "4a", 0, 0, 0], ["O", "4c", 0.4921, 0.25, 0.5637], ["O", "8d", 0.2174, 0.5339, 0.7172]], "relaxed_in": "PBEsol", "starting_structure": "a measured one from the Crystallography Open Database"}, "notes_on_the_results": {"notes": ["Elastic constants in GPa (atoms relaxed under strains of about 2%, x along a and y in the plane of a and b): C₁₁ = 240, C₁₂ = 102, C₁₃ = 121, C₂₂ = 259, C₂₃ = 143, C₃₃ = 269, C₄₄ = 90.8, C₅₅ = 66.2, C₆₆ = 93.7.", "A polycrystal, by Hill's mean: bulk modulus 166 GPa, shear modulus 75.6 GPa, Young's modulus 197 GPa, Poisson's ratio 0.30.", "A strain moves atoms by up to 0.07 Å, so a constant may depend on the strain's size."]}, "run_times": {"this_calculation": ["Our DFT code, PBEsol relaxation in a fixed cell for the elastic constants, 7 runs (20 atoms, 1,152 k-points, spin-polarised): from 7.3 min to 23 min (both of those: 5 steps) on 16 vCPUs, summing to 81 min.", "Our DFT code, PBEsol single point for the elastic constants (20 atoms, 1,152 k-points, spin-polarised): 2.4 min on 16 vCPUs (AMD EPYC).", "Together these used 22 vCPU-hours."]}}